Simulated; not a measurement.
{"formula": "Ag3UI2Br6", "space_group": "C2/m", "property": "electric field gradients and quadrupole couplings", "method": {"name": "r²SCAN+U (U = 1 eV on uranium)", "program": "dft", "known_error": "In our tests on 74 crystals, none a known magnet or with a U, 83 quadrupole couplings lay typically 10% from the measured ones, but small ones can be far off, and in four salts with nearly degenerate d orbitals Fe's Mössbauer splittings were mostly 1.6 to 3 times too large."}, "notes": ["The gradients are for atoms at rest. Vzz is the tensor's principal value of largest size. A coupling is the size of eQVzz/h, for the isotope's tabulated quadrupole moment Q (Stone, IAEA, INDC(NDS)-0833, 2021). A site's number counts its element's sites in the structure's order.", "Spin–orbit coupling is left out, which can move the gradients at and beside U and I. In our tests it moved some heavy elements' by next to nothing, and Bi's in Bi₂Se₃ by over half.", "The gradients are those of the magnetic state, whose order, uneven filling of the orbitals or slight distortion can give a site a gradient or an asymmetry that the structure's symmetry forbids. Where it makes a site's atoms differ, the largest is given. An NQR line leaves out the hyperfine field of that order, which would split it.", "The remaining notes are on the crystal's structure and ground state.", "The ground state's moments on uranium are the spins alone, without the orbital moments that spin–orbit coupling brings. The real moments on uranium, and their order, may be quite different, or they may vanish.", "In our tests on UO₂, CeO₂ and CeF₃, the gap in r²SCAN+U was about 1 to 3 eV too narrow (against the measured gaps in Chen and Kaltsoyannis, J. Phys. Chem. C 126, 11426, 2022; Lukens et al., Chemical Science, 2023; and Itoh et al., Journal of Luminescence, 2009).", "r²SCAN+U can choose the wrong magnetic order, or give one to a crystal that really has none."], "caution": "Some of these results are doubtful; see the notes after them.", "values": {"sites": {"Ag1": {"Vzz_1e21_V_per_m2": -10.4, "asymmetry": 0.1}, "Ag2": {"Vzz_1e21_V_per_m2": -9.25, "asymmetry": 0.47}, "U": {"Vzz_1e21_V_per_m2": null}, "I": {"Vzz_1e21_V_per_m2": -35.5, "asymmetry": 0.65, "isotope": "127I", "quadrupole_coupling_size_MHz": 590, "highest_NQR_line_MHz": 166}, "Br1": {"Vzz_1e21_V_per_m2": 7.17, "asymmetry": 0.03, "Vzz_axis": "towards a neighbouring U", "isotope": "79Br", "quadrupole_coupling_size_MHz": 53.5, "highest_NQR_line_MHz": 26.8}, "Br2": {"Vzz_1e21_V_per_m2": 12.1, "asymmetry": 0.94, "Vzz_axis": "at 13° to its shortest bond (to U)", "isotope": "79Br", "quadrupole_coupling_size_MHz": 90.0, "highest_NQR_line_MHz": 51.1}}}, "structure": {"cell": {"a": 15.022, "b": 8.268, "c": 6.571, "beta": 99.44}, "sites": [["Ag", "2a", 0, 0, 0], ["Ag", "4f", 0.25, 0.25, 0.5], ["U", "2d", 0, 0.5, 0.5], ["I", "4i", 0.1699, 0, 0.243], ["Br", "4i", 0.368, 0, 0.7388], ["Br", "8j", 0.0855, 0.265, 0.7436]], "relaxed_in": "r²SCAN+U (U = 1 eV on uranium)", "starting_structure": "a calculated one from the Alexandria database"}, "ground_state": {"method": "r²SCAN+U", "program": "dft", "energy_above_hull_meV_per_atom": 31, "magnetic_order": "antiferromagnetic", "kind_of_order_is_decided_in_this_method": false}, "notes_on_the_results": {"notes": ["In 10²¹ V/m², Vzz comes out as +6.79 (asymmetry 0.75) at U. That isn't given as a value, since the f shell may be partly filled, and this calculation can't be relied on for which of its orbitals are filled.", "By Löwdin's projections, Br1's p orbital along the axis of Vzz holds 1.68 electrons, and the two across it 1.79 each on average; Br2's p orbital along the axis of Vzz holds 1.66 electrons, and the two across it 1.80 each on average. These counts move charge from anions to cations, so they compare only between sites with like neighbours, and to about 0.03 electron. In our tests an imbalance of under 0.2 electron followed the gradient poorly.", "Where the asymmetry is near 1, Vzz's sign and axis say little.", "The remaining notes are on the crystal's structure and ground state.", "The magnetic order is undecided, since the lowest states are too close to rank with confidence.", "The electrons with a U may settle in several states, and this is the lowest that a search found in this cell.", "The ground state's band edges weren't searched for again with spin–orbit coupling, so its gap with that may be too wide."]}, "run_times": {"this_property": ["r²SCAN+U single point with electric field gradients (24 atoms, 48 k-points, spin-polarised): 33 s on 16 vCPUs (AMD EPYC).", "r²SCAN+U single point (24 atoms, 48 k-points, spin-polarised): 88 s on 16 vCPUs (Intel Xeon).", "Together these used 32 vCPU-minutes."]}}